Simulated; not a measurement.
{"formula": "Na2CuP", "space_group": "Cmcm", "property": "Seebeck coefficient against doping and temperature", "of": {"carriers": "holes"}, "method": {"name": "Boltzmann equation at a constant relaxation time, on HSE06's bands with spin–orbit coupling", "program": "The DFT code and BoltzTraP2 26.3.1", "known_error": "In our tests on 16 doped crystals with gaps under 1 eV in r²SCAN, it missed 66 measured coefficients by 20 μV/K in the median, and nine in ten by under 70. Our tests had bands that were fitted to HSE06's levels at fewer k-points."}, "notes": ["Each mass is that of one parabolic band with as many holes and the same conductivity or Seebeck coefficient.", "The values without an axis are for grains of all orientations side by side.", "While one sign of carrier conducts, the coefficient depends on how the relaxation time changes with energy, and not on its length. The second set of values has scattering in proportion to the density of states, which in doped crystals missed measurements by more, nearly always falling short, and sometimes had the wrong sign.", "Doping only moves the Fermi level in the static crystal's bands, which is crude at 10²¹ per cm³. Phonon drag and polarons are left out, and whether the crystal can be so doped or so heated isn't calculated."], "values": {"net_doping_per_cm3": [1e+18, 1e+19, 1e+20, 1e+21], "seebeck_coefficient_microvolt_per_K": {"300 K": [452, 260, 107, 69], "600 K": [579, 384, 211, 112], "900 K": [672, 476, 291, 147]}, "seebeck_coefficient_with_scattering_by_density_of_states_microvolt_per_K": {"300 K": [393, 201, 52, 17], "600 K": [488, 292, 113, 30], "900 K": [552, 359, 172, 51]}, "seebeck_coefficient_by_axis_microvolt_per_K": {"a": {"300 K": [444, 251, 94, 34], "600 K": [548, 352, 174, 75], "900 K": [625, 429, 242, 112]}, "b": {"300 K": [459, 266, 109, 63], "600 K": [576, 380, 203, 109], "900 K": [668, 472, 287, 157]}, "c": {"300 K": [456, 264, 115, 81], "600 K": [602, 407, 236, 124], "900 K": [696, 502, 314, 154]}}, "conductivity_over_relaxation_time_1e18_per_ohm_m_s": {"300 K": [0.038, 0.38, 3.3, 26], "600 K": [0.032, 0.32, 3.0, 25], "900 K": [0.028, 0.28, 2.7, 23]}, "conductivity_over_relaxation_time_by_axis_1e18_per_ohm_m_s": {"a": {"300 K": [0.044, 0.43, 3.5, 15], "600 K": [0.033, 0.32, 2.8, 14], "900 K": [0.023, 0.23, 2.1, 13]}, "b": {"300 K": [0.021, 0.21, 1.9, 12], "600 K": [0.018, 0.18, 1.7, 12], "900 K": [0.015, 0.15, 1.5, 12]}, "c": {"300 K": [0.05, 0.49, 4.5, 50], "600 K": [0.047, 0.46, 4.6, 48], "900 K": [0.046, 0.45, 4.5, 45]}}, "undoped_seebeck_coefficient_microvolt_per_K": {"600 K": -575, "900 K": -432}, "undoped_seebeck_coefficient_with_scattering_by_density_of_states_microvolt_per_K": {"600 K": -859, "900 K": -616}, "undoped_seebeck_coefficient_by_axis_microvolt_per_K": {"a": {"600 K": 127, "900 K": -52}, "b": {"600 K": -426, "900 K": -385}, "c": {"600 K": -780, "900 K": -528}}, "undoped_conductivity_over_relaxation_time_1e18_per_ohm_m_s": {"600 K": 1.3e-05, "900 K": 0.0019}, "undoped_conductivity_over_relaxation_time_by_axis_1e18_per_ohm_m_s": {"a": {"600 K": 6.7e-06, "900 K": 0.00089}, "b": {"600 K": 6.1e-06, "900 K": 0.00095}, "c": {"600 K": 2.8e-05, "900 K": 0.004}}, "undoped_carriers_of_each_sign_per_cm3": {"600 K": 110000000000000.0, "900 K": 1.8e+16}, "fermi_level_below_the_valence_band_top_eV": {"300 K": [-0.07, -0.01, 0.09, 0.29], "600 K": [-0.21, -0.09, 0.05, 0.27], "900 K": [-0.38, -0.2, -0.01, 0.23]}, "conductivity_mass_in_electron_masses": {"300 K": [0.74, 0.75, 0.85, 1.1], "600 K": [0.87, 0.88, 0.94, 1.1], "900 K": [1.0, 1.0, 1.0, 1.2]}, "seebeck_mass_in_electron_masses": {"300 K": [0.72, 0.73, 0.84, 2.4], "600 K": [0.97, 0.99, 1.1, 2.1], "900 K": [1.3, 1.4, 1.5, 2.0]}, "highest_power_factor_over_relaxation_time_1e10_W_per_m_K2_s": {"300 K": 12, "600 K": 31, "900 K": 50}, "doping_at_that_power_factor_per_cm3": {"300 K": 1e+21, "600 K": 1e+21, "900 K": 1e+21}, "seebeck_coefficient_at_that_power_factor_microvolt_per_K": {"300 K": 69, "600 K": 112, "900 K": 147}, "with_a_coefficient_of_at_least_100_microvolt_per_K": {"highest_power_factor_over_relaxation_time_1e10_W_per_m_K2_s": {"300 K": 3.8}, "doping_at_that_power_factor_per_cm3": {"300 K": 1e+20}, "seebeck_coefficient_at_that_power_factor_microvolt_per_K": {"300 K": 100}}, "gap_of_these_bands_eV": 1.31}, "structure": {"cell": {"a": 8.632, "b": 6.928, "c": 5.186}, "sites": [["Na", "8g", 0.1728, 0.3573, 0.25], ["Cu", "4a", 0, 0, 0], ["P", "4c", 0, 0.7398, 0.25]], "relaxed_in": "r²SCAN", "starting_structure": "a measured one from the Crystallography Open Database"}, "ground_state": {"method": "r²SCAN", "program": "dft", "energy_above_hull_meV_per_atom": 0, "magnetic_order": "none"}, "notes_on_the_results": {"notes": ["HSE06's levels were calculated at every k-point. A rough fit to them, from r²SCAN's bands, served only to choose the first of those k-points.", "The bands have a gap of 1.31 eV, against a gap of 0.82 eV in r²SCAN with spin–orbit coupling.", "Within 0.3 eV of their top, the valence bands have maxima at the zone-boundary point k = (1, 0, 0) (one valley) and at a point near k = (0.01, 0.68, 0) (2 valleys, 0.27 eV lower). Here k is in the reciprocal axes of the conventional cell. Valleys with a barrier of under 15 meV between them count as one. Where two bands cross, the interpolation can make the crossing look like a valley.", "The sums count the calculated bands' states within 1.2 eV of the band edges, with BoltzTraP2's limit on the Fermi function's argument (fd._FD_XMAX) set to 60. For the second set, our script finds the mean squared velocity at each energy in bins of 0.005 meV, on up to eight randomly shifted k-meshes.", "BoltzTraP2 interpolated the bands from 363 k-points that symmetry leaves distinct, and misses further points near the edges by about 1 meV. As a check, the sums were repeated with those further points in the interpolation, with other random shifts. That changes the given tables of Seebeck coefficients and conductivities by 1% or less, with a coefficient's size taken as at least 86 μV/K and at most 500.", "The undoped values hang on the gap, and the coefficient above all on the assumption that electrons and holes have the same relaxation time. At 600 and 900 K they hold only for a perfect crystal, since a real one's defects can outnumber so few carriers. At 300 K so few carriers cross the gap that they aren't given.", "The highest power factor is sought among the dopings of 10¹⁷ to 10²¹ per cm³ that give the coefficient the carriers' own sign, and leave the Fermi level within 0.5 eV of the gap. At 300, 600 and 900 K it is still rising at one of those limits. At 300 K its coefficient is under 100 μV/K in size, so the carriers' own conduction of heat would leave a poor thermoelectric.", "The remaining notes are on the crystal's structure and ground state.", "At its size, the gap in r²SCAN is typically 20 to 40% too narrow, by our tests, and can be under half the real one."]}, "run_times": {"this_property": ["r²SCAN+SOC single point with band energies, 7 runs (8 atoms, 144 k-points): from 8 s (bands at 48 k-points) to 17 s (bands at 88 k-points) on 16 vCPUs (AMD EPYC), summing to 86 s.", "Gaussian-process model of a hybrid's correction to the bands, 4 runs: 1 s each on 4 vCPUs (Intel Xeon), summing to 4 s.", "HSE06+SOC single point with band energies, 3 runs (8 atoms, 36 k-points, light settings): from 47 s (bands at 15 k-points) to 62 s (bands at 19 k-points) on 16 vCPUs (AMD EPYC), summing to 2.8 min.", "HSE06+SOC single point with band energies, 4 runs (8 atoms, 36 k-points, light settings): from 73 s (bands at 15 k-points) to 13 min (bands at 138 k-points) on 16 vCPUs (Intel Xeon), summing to 39 min.", "BoltzTraP2, band interpolation and Boltzmann transport, 2 runs (8 atoms, 7 bands): 32 s (399 irreducible k-points) and 33 s (363 irreducible k-points) on 4 vCPUs (AMD EPYC).", "BoltzTraP2, band interpolation and search for valleys (8 atoms, 7 bands, 363 irreducible k-points): 17 s on 4 vCPUs (AMD EPYC).", "Together these used 11 vCPU-hours."]}}